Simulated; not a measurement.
{"formula": "Mg3Au4Sn", "space_group": "Im-3m", "property": "Bader charges", "method": {"name": "r²SCAN, with Bader's analysis of the density", "program": "our DFT code", "known_error": "In our tests on over 100 crystals, our DFT code's and VASP's mean charges of an element differed by 0.01 e in the median, and by about 0.3 e at most, in perchlorates, where our DFT code's match a calculation with all the electrons."}, "notes": ["A Bader charge is not an oxidation state: in a salt it's usually smaller, and in an alloy it also counts how the atoms share the space.", "Our own script averages the atoms' charges, and gives any maximum of the density on a bond between two like atoms of a non-metal or metalloid to those atoms.", "Electrons between the atoms, as in an electride, count as an atom's unless the density has a maximum there.", "The values leave out spin–orbit coupling."], "values": {"mean_charges_e": {"Mg": 1.62, "Au": -1.39, "Sn": 0.68}, "mean_basin_volumes_Å3": {"Mg": 5.9, "Au": 27.9, "Sn": 18.2}}, "structure": {"cell": {"a": 6.661}, "sites": [["Mg", "6b", 0, 0.5, 0.5], ["Au", "8c", 0.25, 0.25, 0.25], ["Sn", "2a", 0, 0, 0]], "relaxed_in": "r²SCAN", "starting_structure": "a calculated one from the Alexandria database"}, "ground_state": {"method": "r²SCAN", "program": "our DFT code", "energy_above_hull_meV_per_atom": 86, "magnetic_order": "none"}, "run_times": {"this_property": ["Our DFT code, r²SCAN single point with Bader charges (8 atoms, 9×9×9 k-mesh): 13 s on 4 vCPUs (AMD EPYC)."]}}